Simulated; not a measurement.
{"formula": "CaRu2O6", "space_group": "Pnma", "property": "electric field gradients and quadrupole couplings", "method": {"name": "r²SCAN", "program": "dft", "known_error": "In our tests on 74 crystals, none a known magnet or with a U, 83 quadrupole couplings lay typically 10% from the measured ones, but small ones can be far off, and in four salts with nearly degenerate d orbitals Fe's Mössbauer splittings were mostly 1.6 to 3 times too large."}, "notes": ["The gradients are for atoms at rest. Vzz is the tensor's principal value of largest size. A coupling is the size of eQVzz/h, for the isotope's tabulated quadrupole moment Q (Stone, IAEA, INDC(NDS)-0833, 2021). A site's number counts its element's sites in the structure's order.", "The gradients are those of the magnetic state, whose order, uneven filling of the orbitals or slight distortion can give a site a gradient or an asymmetry that the structure's symmetry forbids. Where it makes a site's atoms differ, the largest is given. An NQR line leaves out the hyperfine field of that order, which would split it.", "The remaining notes are on the crystal's structure and ground state.", "r²SCAN can choose the wrong magnetic order, or give one to a crystal that really has none."], "caution": "The crystal's structure or ground state is in some doubt; see the notes after the results.", "structure": {"cell": {"a": 10.782, "b": 7.309, "c": 5.294}, "sites": [["Ca", "4c", 0.0456, 0.25, 0.0452], ["Ru", "8d", 0.1394, 0.501, 0.5589], ["O", "4c", 0.1446, 0.25, 0.4457], ["O", "4c", 0.3744, 0.25, 0.1733], ["O", "8d", 0.0231, 0.5418, 0.2742], ["O", "8d", 0.2177, 0.0627, 0.8676]], "relaxed_in": "r²SCAN", "starting_structure": "a guess, made by putting other elements into another crystal's structure, and relaxing or resizing it with learned potentials"}, "values": {"sites": {"Ca": {"Vzz_1e21_V_per_m2": 1.53, "asymmetry": 0.67, "isotope": "43Ca", "quadrupole_coupling_size_MHz": 1.51, "highest_NQR_line_MHz": 0.308}, "Ru": {"Vzz_1e21_V_per_m2": -1.73, "asymmetry": 0.33, "isotope": "101Ru", "quadrupole_coupling_size_MHz": 19.2, "highest_NQR_line_MHz": 5.65}, "O1": {"Vzz_1e21_V_per_m2": 8.29, "asymmetry": 0.32, "Vzz_axis": "along b", "isotope": "17O", "quadrupole_coupling_size_MHz": 5.13, "highest_NQR_line_MHz": 1.51}, "O2": {"Vzz_1e21_V_per_m2": 8.44, "asymmetry": 0.15, "Vzz_axis": "along b", "isotope": "17O", "quadrupole_coupling_size_MHz": 5.23, "highest_NQR_line_MHz": 1.56}, "O3": {"Vzz_1e21_V_per_m2": -7.53, "asymmetry": 0.46, "Vzz_axis": "at 88° to its shortest bond (to Ru)", "isotope": "17O", "quadrupole_coupling_size_MHz": 4.66, "highest_NQR_line_MHz": 1.35}, "O4": {"Vzz_1e21_V_per_m2": 7.15, "asymmetry": 0.56, "Vzz_axis": "at 18° to its shortest bond (to Ru)", "isotope": "17O", "quadrupole_coupling_size_MHz": 4.43, "highest_NQR_line_MHz": 1.26}}}, "ground_state": {"method": "r²SCAN", "program": "dft", "energy_above_hull_meV_per_atom": 0, "magnetic_order": "antiferromagnetic"}, "notes_on_the_results": {"notes": ["By Löwdin's projections, O1's p orbital along the axis of Vzz holds 1.50 electrons, and the two across it 1.68 each on average; O2's p orbital along the axis of Vzz holds 1.49 electrons, and the two across it 1.68 each on average; O3's p orbital along the axis of Vzz holds 1.75 electrons, and the two across it 1.58 each on average. These counts move charge from anions to cations, so they compare only between sites with like neighbours, and to about 0.03 electron. In our tests an imbalance of under 0.2 electron followed the gradient poorly.", "The remaining notes are on the crystal's structure and ground state.", "Without a U, the gap in r²SCAN of a compound with moments on an open d shell can be several times too narrow.", "The ground state leaves out spin–orbit coupling, which is strong on Ru, and can change or remove the moments, and with them the order and any gap."]}, "run_times": {"this_property": ["r²SCAN single point with electric field gradients (36 atoms, 96 k-points, spin-polarised): 82 s on 16 vCPUs (AMD EPYC).", "r²SCAN single point (36 atoms, 96 k-points, spin-polarised): 1.9 min on 16 vCPUs (AMD EPYC).", "Together these used 52 vCPU-minutes."]}}